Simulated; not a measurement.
{"formula": "Sr8CaCu4Re3O24", "space_group": "Pm-3m", "property": "magnetic ground state among collinear orders", "method": {"name": "r²SCAN", "program": "dft", "known_error": "On insulators without a U in our tests, it told rightly whether a magnet has a net moment or is an antiferromagnet in 124 of 135, missed measured ordered moments by 0.4 μB on average, and gave an order to 9 of 22 that really have none. Its competing phases and elements may have used any of our builds. Put on one zero, their energies agreed within 0.13 meV per atom in nine of ten, but about one magnetic run in fifty ended in another state."}, "notes": ["The moments are spins alone, and a site's is that within a sphere whose radius is about 0.4 of its atom's shortest bond.", "A label such as Cu1 counts that element's sites, in the structure's order.", "The values with spin–orbit coupling rest on a further run, with no atom moved and the spins started along c. All the others leave it out."], "caution": "Some of these results are doubtful; see the notes after them.", "structure": {"cell": {"a": 7.982}, "sites": [["Sr", "8g", 0.2687, 0.2687, 0.2687], ["Ca", "1a", 0, 0, 0], ["Cu", "1b", 0.5, 0.5, 0.5], ["Cu", "3c", 0, 0.5, 0.5], ["Re", "3d", 0.5, 0, 0], ["O", "6e", 0.2704, 0, 0], ["O", "6f", 0.2455, 0.5, 0.5], ["O", "12h", 0.2355, 0.5, 0]], "relaxed_in": "r²SCAN", "starting_structure": "a measured one from the Crystallography Open Database"}, "values": {"magnetic_order": "ferrimagnetic", "kind_of_order_is_decided_in_this_method": true, "net_moment_μB_per_formula_unit": 1.0, "magnetisation_T": 0.023, "site_moments_μB": {"Cu1": -0.75, "Cu2": 0.56}, "with_spin_orbit": {"sizes_of_spin_moments_μB": {"Cu": {"from": 0.55, "to": 0.75}}, "net_spin_moment_μB_per_formula_unit": 1.0}, "without_it_on_the_same_k_points": {"sizes_of_spin_moments_μB": {"Cu": {"from": 0.56, "to": 0.76}}, "net_spin_moment_μB_per_formula_unit": 1.0}, "list_of_orders": [{"order": "the ground state's order (spins opposed in all of the Cu1–Cu2 pairs at 3.99 Å)", "energy_meV_per_magnetic_atom": 0}, {"order": "spins opposed in 2/3 of the Cu1–Cu2 pairs at 3.99 Å", "energy_meV_per_magnetic_atom": 48}, {"order": "spins opposed in half of the Cu1–Cu2 pairs at 3.99 Å", "energy_meV_per_magnetic_atom": 91}, {"order": "no moments", "energy_meV_per_magnetic_atom": 111}]}, "ground_state": {"method": "r²SCAN", "program": "dft", "energy_above_hull_meV_per_atom": 63}, "notes_on_the_results": {"notes": ["By their coarse meshes of k-points, the list's energies can be several meV off.", "Spins are opposed in all of the Cu1–Cu2 pairs at 3.99 Å and in none of the Cu2–Cu2 pairs at 5.64 Å. The pairs that O bridges at over 140° are Cu–O–Cu at 3.99 Å (180°), all opposed.", "This is the lowest state found from 12 collinear starts. The list's distances and energies, per Cu, are from rougher runs with fewer k-points, on the structure relaxed from parallel spins. Some spins of a parallel start turned over by themselves, so there is no relaxed parallel state to compare with.", "Without a U, the gap in r²SCAN of a compound with moments on an open d shell can be several times too narrow."]}}